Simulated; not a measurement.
{"formula": "NiTe2", "space_group": "P-3m1", "property": "relaxed structure and ground state", "method": {"name": "vdW-DF2", "program": "VASP 6.6.1", "in_general": "The crystal is relaxed with density functional theory in VASP, a plane-wave PAW code, using vdW-DF2, a nonlocal van der Waals functional, with spin. DFT starts from a learned potential's guess (PET-MAD or PET-OMat) where that lies near the starting structure, and from the starting structure too where the guess goes far. A few collinear magnetic orders are tried wherever a moment survives, and the relaxation keeps the starting symmetry unless such an order lowers it. All this is at 0 K, for perfectly ordered crystals, without zero-point energy, spin–orbit coupling or a Hubbard U. VASP gives the energies, forces and stresses, and our own optimiser moves the atoms and the cell, with the stress corrected for the finite cutoff."}, "structure": {"cell": {"a": 4.019, "c": 5.783}, "sites": [["Ni", "1a", 0, 0, 0], ["Te", "2d", "1/3", "2/3", 0.2371]], "relaxed_in": "vdW-DF2", "starting_structure": "a measured one from the Crystallography Open Database", "before_relaxation": {"space_group": "P-3m1", "cell": {"a": 3.869, "c": 5.308}, "sites": [["Ni", "1a", 0, 0, 0], ["Te", "2d", "1/3", "2/3", 0.25]]}}, "values": {"volume_Å3_per_atom": 26.96, "density_g_per_cm3": 6.44, "formation_energy_eV_per_atom": -0.133, "band_gap_eV": 0.0, "magnetic_order": "none"}, "measured": ["Measured at an unlisted temperature: a = 3.869 Å and c = 5.308 Å (Tengner, Zeitschrift für anorganische und allgemeine Chemie 239, 126, 1938; COD 1539163). Cells that old were often given in kX units, and so may be 0.2% too short. The relaxed volume is 17.6% larger. In the measured cell, the relaxed fractional coordinates put every atom within 0.07 Å of its measured place."], "notes_on_the_results": {"notes": ["Relaxed NiTe₂: space group P-3m1, 3 atoms in the primitive cell, 26.96 Å³ per atom, 6.44 g/cm³", "Neighbours: Ni has 6 Te at 2.69 Å [NiTe₆ octahedron, angles 84 to 96°]. Te has 3 Ni at 2.69 Å.", "The strongest bonds, judged by their lengths, form layers, and the shortest contact between those is Te–Te at 3.82 Å.", "Formation energy: −0.133 eV per atom, from ferromagnetic fcc Ni (space group Fm-3m) and trigonal Te (space group P3_121).", "Magnetism: no moments. No lower state came from starting with parallel or opposed spins.", "Band gap (vdW-DF2): none, so it is a metal. The density of states at the Fermi level, averaged over about 0.1 eV, is 0.63 per eV per atom."]}, "run_times": {"this_calculation": ["VASP, vdW-DF2 single point, 9 runs (light settings): from 18 s (3 atoms, 384 k-points) to 3.5 min (6 atoms, 192 k-points, spin-polarised) on 16 vCPUs, summing to 9.5 min.", "The learned potential PET-OMat, finite-difference Hessian to precondition DFT's relaxation, 3 runs (3 atoms): 8 to 9 s each on 4 vCPUs (Intel Xeon), summing to 25 s.", "VASP, vdW-DF2 relaxation, 3 runs (3 atoms): from 82 s (288 k-points, 3 steps) to 4.3 min (1,690 k-points, 4 steps) on 16 vCPUs, summing to 8.1 min.", "VASP, vdW-DF2 single point with band energies (3 atoms, 700 k-points, bands at 192 k-points): 70 s on 16 vCPUs (AMD EPYC).", "Together these used 5.0 vCPU-hours."]}}